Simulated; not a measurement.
{"formula": "Ag2AlBSe4", "space_group": "I-4", "property": "band gap under pressure", "method": {"name": "r²SCAN, from cells of slightly less and more volume with the shape and atoms relaxed, at 0 K", "program": "dft", "known_error": "In our tests of r²SCAN on nine mostly stiff crystals without moments, the gap's dE/d ln V was on average 1.0 eV from the measured one and its dE/dP 7 meV per GPa, though a soft crystal's error per GPa can be many times that."}, "notes": ["The remaining notes are on the crystal's structure and ground state.", "r²SCAN puts Cu's and Ag's filled d levels too high, so such a compound's gap is typically 0.6 to 1.1 eV too narrow, and can close."], "structure": {"cell": {"a": 5.87, "c": 10.145}, "sites": [["Ag", "2a", 0, 0, 0], ["Ag", "2c", 0, 0.5, 0.25], ["Al", "2b", 0, 0, 0.5], ["B", "2d", 0, 0.5, 0.75], ["Se", "8g", 0.191, 0.2773, 0.635]], "relaxed_in": "r²SCAN", "starting_structure": "a calculated one from the Alexandria database"}, "values": {"gap_slope_with_pressure_meV_per_GPa": 64.9, "gap_slope_with_log_volume_eV": -4.42, "least_direct_gap_slope_with_log_volume_eV": -3.95, "hydrostatic_bulk_modulus_GPa": 68.1}, "ground_state": {"method": "r²SCAN", "program": "dft", "energy_above_hull_meV_per_atom": 37, "band_gap_eV": 1.8, "magnetic_order": "none"}, "notes_on_the_results": {"notes": ["With 2% less and more volume (steps of 0.02 in ln V), and the shape and atoms relaxed, the pressure changes by +1.42 and −1.30 GPa, which is a bulk modulus of 68.1 GPa. Each 1% of volume changes a by 0.28% and c by 0.44%.", "The r²SCAN gap changes by +89 meV when squeezed and by −88 meV when stretched, so dE/d ln V is −4.42 eV and dE/dP is 64.9 meV per GPa.", "The least direct gap changes by +79 meV when squeezed and by −79 meV when stretched, so its dE/d ln V is −3.95 eV and its dE/dP is 58.0 meV per GPa."]}, "run_times": {"this_property": ["r²SCAN relaxation in a fixed cell, 5 runs (8 atoms, 245 k-points): from 8 s (1 step) to 13 s (3 steps) on 16 vCPUs (AMD EPYC), summing to 52 s.", "r²SCAN single point with band energies, 3 runs (8 atoms, 4×4×4 k-mesh, bands at 46 k-points): 11 s each on 4 vCPUs (AMD EPYC), summing to 33 s.", "Together these used 16 vCPU-minutes."]}}